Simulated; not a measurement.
{"formula": "MoCr3Ga2C2", "space_group": "P3m1", "property": "orbital make-up of the electronic states", "method": {"name": "r²SCAN, with Löwdin's projections of the states", "program": "our DFT code", "known_error": "In our tests on 61 crystals, our DFT code and VASP agreed within 0.05 eV on a centre and 1 point on a share nine times in ten, but another choice of orbitals often changes a share by 10 to 60% of itself, and typically moves a centre by 0.1 eV, or by 0.3 for an early metal's d and 0.7 for a metal's p."}, "notes": ["Our DFT code projects the states on free atoms' orbitals, made orthogonal by Löwdin's method, and our own script averages over energy, so counts and shares are approximate.", "A shell's centre is the mean energy of the middle 80% of its filled states, over all its element's atoms, and its marks are the means around their 10% and 90% points. Its count includes its share of the bonds, so a formally empty shell has one too.", "Energies are from the Fermi level, and states are counted down to −17 eV. A shell may have gaps between its marks, so its centre is a mean and needn't be a level. Weight in a distant band can pull a mark far out, and the centre too.", "Densities of states are of both spins, and are converged to about 5%, except beside narrow peaks and in dips. Those at the Fermi level are averaged over about 0.1 eV, so beside a steep edge they take in its tail.", "The rest of the states lies in shells that aren't named, such as most elements' outer s, or in no orbital, as between the atoms. Most metals' empty p shells aren't projected on, so their neighbours' counts and shares take in part of that weight.", "The remaining notes are on the crystal's structure and ground state.", "r²SCAN puts the magnetic metals Cr, Fe and Co too low in energy beside many of their compounds, so one that has been made can seem unstable, most of all where that element is among its competing phases.", "r²SCAN can give a metal moments that are too large, or that the real one lacks, and can choose the wrong order."], "caution": "The crystal's structure or ground state is in some doubt; see the notes after the results.", "values": {"filled_shells": {"Mo 4d": {"electrons_per_atom": 5.1, "centre_eV": -3.31, "lower_mark_eV": -7.7, "upper_mark_eV": -0.5}, "Cr 3d": {"electrons_per_atom": 5.0, "centre_eV": -2.57, "lower_mark_eV": -6.2, "upper_mark_eV": -0.6}, "Ga 4s": {"electrons_per_atom": 1.1, "centre_eV": -6.47, "lower_mark_eV": -9.4, "upper_mark_eV": -2.9}, "Ga 4p": {"electrons_per_atom": 2.2, "centre_eV": -3.43, "lower_mark_eV": null, "upper_mark_eV": -1.1}, "C 2p": {"electrons_per_atom": 3.3, "centre_eV": -4.79, "lower_mark_eV": -6.4, "upper_mark_eV": -2.5}}, "states_at_the_fermi_level_per_eV_per_atom": 0.24, "mean_states_per_eV_per_atom_in_ranges_from_the_fermi_level": {"−1.5 to 0 eV": 0.58, "−0.3 to 0 eV": 0.38, "0 to 0.3 eV": 0.3, "0 to 1.5 eV": 0.53}, "shares_at_the_fermi_level_percent": {"Cr 3d": 56, "Mo 4d": 28, "Ga 4p": 9, "C 2p": 4, "Ga 4s": 1, "the rest": 2}, "states_at_the_fermi_level_per_eV_per_atom_of_its_element": {"Mo 4d": 0.53, "Cr 3d": 0.36, "Ga 4s": 0.005, "Ga 4p": 0.086, "C 2p": 0.041}}, "structure": {"cell": {"a": 2.986, "c": 12.729}, "sites": [["Mo", "1a", 0, 0, 0], ["Cr", "1a", 0, 0, 0.3355], ["Cr", "1b", "1/3", "2/3", 0.4971], ["Cr", "1b", "1/3", "2/3", 0.8227], ["Ga", "1a", 0, 0, 0.6606], ["Ga", "1b", "1/3", "2/3", 0.1684], ["C", "1c", "2/3", "1/3", 0.4165], ["C", "1c", "2/3", "1/3", 0.9022]], "relaxed_in": "r²SCAN", "starting_structure": "a calculated one from the Open Quantum Materials Database"}, "ground_state": {"method": "r²SCAN", "program": "our DFT code", "energy_above_hull_meV_per_atom": 1, "magnetic_order": "ferrimagnetic", "kind_of_order_is_decided_in_this_method": false}, "notes_on_the_results": {"notes": ["Part of Ga 4p lies far down, among the s bands, which pull its lower mark down to −8.0 eV, so that isn't given as a value.", "Within 1.5 eV of the Fermi level the density of states, per eV and atom and averaged over about 0.1 eV, is highest (0.92) at −0.60 eV. It stays above half of that from −0.97 to −0.23 eV. Within 1.5 eV of the Fermi level it is lowest (0.23) at +0.05 eV.", "The remaining notes are on the crystal's structure and ground state.", "The magnetic order is undecided, since the lowest states are too close to rank with confidence."]}, "run_times": {"this_property": ["Our DFT code, r²SCAN single point with density of states (8 atoms, 588 k-points, 3,750-point k-mesh for the density of states, spin-polarised): 61 s on 16 vCPUs (AMD EPYC)."]}}